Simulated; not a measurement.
{"formula": "Ga7Al3", "space_group": "P-1", "property": "optical response and colour of a metal", "method": {"name": "r²SCAN", "program": "dft", "known_error": "In our tests on 21 metals, its reflectance near 633 nm missed the measured one by 4 percentage points in the median, but by 19 to 28 in copper, TiN and AuAl₂, and in an earlier test by 38 in VN."}, "notes": ["The spectrum is that of independent particles, without local fields or spin–orbit coupling. The free electrons' damping isn't calculated, but taken as 0.1 eV. The transitions between bands are smeared by 0.1 eV, and their lifetimes, which would smooth peaks and dips, are left out.", "A reflectance is a flat surface's at normal incidence, and the colour is that of its mirror reflection in daylight. They and ε are means over polarisations. The film is free-standing and has that mean ε, and the sunlight is AM1.5G. The sphere is far smaller than the wavelength, and a value for a range is a mean over photon energy.", "The lowest plasmon is taken as the first energy at which ε₁ rises through zero with an ε₂ under 2, or under 5 if that zero is sharp. The strongest peak of energy loss can lie far higher. Over 8 eV ε₁ often grazes zero, so the plasmon can be many eV wide, and another zero could have counted. Its energy hasn't been tested against measurement.", "The remaining notes are on the crystal's structure and ground state.", "The crystal's structure is within 0.1 Å of space group C2/m."], "caution": "The crystal's structure or ground state is in some doubt; see the notes after the results.", "structure": {"cell": {"a": 2.887, "b": 5.496, "c": 11.792, "alpha": 107.25, "beta": 83.44, "gamma": 89.73}, "sites": [["Ga", "1a", 0, 0, 0], ["Ga", "2i", 0.2945, 0.5765, 0.4144], ["Ga", "2i", 0.1191, 0.1023, 0.7931], ["Ga", "2i", 0.5743, 0.608, 0.8194], ["Al", "1c", 0, 0.5, 0], ["Al", "2i", 0.2891, 0.0678, 0.408]], "relaxed_in": "r²SCAN", "starting_structure": "a calculated one from the Alexandria database"}, "values": {"unscreened_plasma_energy_of_free_electrons_eV": 7.76, "least_unscreened_plasma_energy_over_polarisations_eV": 7.52, "polarisation_of_plasmon_and_onset": "none, as they are those of the mean ε", "lowest_plasmon_eV": 14.2, "interband_onset_eV": null, "reflectance_percent": {"450 nm": 88, "550 nm": 87, "633 nm": 87, "650 nm": 87}, "permittivity_at_633_nm": {"ε1": -52, "ε2": 34}, "interband_ε2": {"0.5 eV": 252, "0.75 eV": 146, "1 eV": 113, "1.25 eV": 91, "1.5 eV": 66, "2 eV": 31, "3 eV": 9.3, "5 eV": 1.8}, "plasmonic_quality_−ε1/ε2_at_633_nm": 1.5, "colour_CIELAB": {"L*": 95, "a*": 0, "b*": 0, "C*": 0}, "sunlight_absorbed_by_an_opaque_piece_percent": 13, "daylight_through_a_10_nm_film_percent": 7, "width_of_hyperbolic_range_eV": 0.0, "absorption_of_a_small_sphere_in_water_um2_per_um3": {"400 to 700 nm": 3.4, "700 to 1350 nm": 1.1}, "mean_interband_ε2_from_800_to_2500_nm": 122}, "ground_state": {"method": "r²SCAN", "program": "dft", "energy_above_hull_meV_per_atom": 102, "magnetic_order": "none"}, "notes_on_the_results": {"notes": ["The free electrons' plasma energy is 7.76 eV (8.0 at 32° from b, 7.7 at 58° from b and 7.5 at 30° from a). With the transitions between bands, the lowest plasmon lies at 14.20 eV, where the mean ε₁ rises through zero and ε₂, with the free electrons' part, is 0.07.", "The mean ε₂ of the transitions between bands is already over 1 at 0.3 eV, the lowest energy that is looked at, so no onset is given. A clear window, in which it stays under 1 just above the plasmon, is looked for only where the plasmon lies under 5 eV.", "At 633 nm, depending on the polarisation, the reflectance runs from 84 to 89%, a contrast of 5 points.", "The absorption of a small sphere of it in water has no strong, clear peak between 0.5 and 5 eV, but rises to 31 μm² per μm³ by 5 eV. The sphere's plasmon needs ε₁ near −3.5 and a small ε₂.", "The remaining notes are on the crystal's structure and ground state.", "The crystal's relaxation moved far from the starting structure."]}, "run_times": {"this_property": ["r²SCAN single point with independent-particle optics (10 atoms, 360 k-points, 180-point k-mesh for the optics, 106 bands, k·p interpolation between the k-points): 64 s on 16 vCPUs (AMD EPYC)."]}}